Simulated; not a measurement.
{"formula": "Ge3As2Te6", "space_group": "R3m", "property": "Bader charges", "method": {"name": "r²SCAN+rVV10, with Bader's analysis of the density", "program": "our DFT code", "known_error": "In our tests on over 100 crystals, our DFT code's and VASP's mean charges of an element differed by 0.01 e in the median, and by about 0.3 e at most, in perchlorates, where our DFT code's match a calculation with all the electrons."}, "notes": ["Sites are numbered by element in the order of the structure's list, and are given only where an element's atoms differ by 0.05 e or more.", "A Bader charge is not an oxidation state: in a salt it's usually smaller, and in an alloy it also counts how the atoms share the space.", "Our own script averages the atoms' charges, and gives any maximum of the density on a bond between two like atoms of a non-metal or metalloid to those atoms.", "Electrons between the atoms, as in an electride, count as an atom's unless the density has a maximum there.", "The values leave out spin–orbit coupling."], "values": {"mean_charges_e": {"Ge": 0.35, "As": 0.14, "Te": -0.22}, "charges_of_unlike_sites_e": {"Te1": -0.16, "Te2": -0.33, "Te3": -0.1, "Te4": -0.33, "Te5": -0.3, "Te6": -0.13}, "mean_basin_volumes_Å3": {"Ge": 20.8, "As": 21.0, "Te": 33.1}}, "structure": {"cell": {"a": 4.1, "c": 62.439}, "sites": [["Ge", "3a", 0, 0, 0], ["Ge", "3a", 0, 0, 0.0969], ["Ge", "3a", 0, 0, 0.2733], ["As", "3a", 0, 0, 0.5476], ["As", "3a", 0, 0, 0.823], ["Te", "3a", 0, 0, 0.1855], ["Te", "3a", 0, 0, 0.3565], ["Te", "3a", 0, 0, 0.4644], ["Te", "3a", 0, 0, 0.6303], ["Te", "3a", 0, 0, 0.7403], ["Te", "3a", 0, 0, 0.9065]], "relaxed_in": "r²SCAN+rVV10", "starting_structure": "a calculated one from the Alexandria database"}, "ground_state": {"method": "r²SCAN+rVV10", "program": "our DFT code", "energy_above_hull_meV_per_atom": 21, "magnetic_order": "none"}, "notes_on_the_results": {"notes": ["The remaining notes are on the crystal's structure and ground state.", "Spin–orbit coupling takes the ground state's density of states at the Fermi level from 0.08 to 0.05 per eV per atom."]}, "run_times": {"this_property": ["Our DFT code, r²SCAN+rVV10 single point with Bader charges (11 atoms, 361 k-points): 27 s on 16 vCPUs (AMD EPYC)."]}}